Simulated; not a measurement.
{"formula": "CaMgIn4S8", "space_group": "R3m", "property": "large polarons", "method": {"name": "r²SCAN, by Fröhlich's model and Feynman's solution of it, from the band masses, the Born charges and the vibrations at Γ", "program": "dft", "known_error": "In our tests on six simple semiconductors and halides, the electrons' coupling lay within 20% of the value that follows from measurements in five (listed by Devreese, arXiv:cond-mat/0004497) and was half of it in CuCl (whose measured phonon we took from memory), and holes, edges of d or f bands and compounds of Pb, Bi or Po weren't tested."}, "notes": ["Spin–orbit coupling is left out. Where an edge is made of the levels of In, other than s levels, it can change that carrier's mass severalfold, and the other values change with the mass.", "Masses are in electron masses, at the polar phonons' energy from each band edge, and α is the Fröhlich coupling. The model leaves out short-range forces, which can trap a carrier whatever its α.", "Here k is in the reciprocal vectors of the cell that is given."], "caution": "Some of these results are doubtful; see the notes after them.", "values": {"electron_frohlich_coupling": 0.668, "electron_polaron_binding_meV": 25, "electron_polaron_mass_m_e": 0.17, "hole_frohlich_coupling": 1.85, "hole_polaron_binding_meV": 69, "hole_polaron_mass_m_e": 1.9, "mean_longitudinal_polar_phonon_meV": 36}, "structure": {"cell": {"a": 7.781, "c": 18.93}, "sites": [["Ca", "3a", 0, 0, 0], ["Mg", "3a", 0, 0, 0.3747], ["In", "3a", 0, 0, 0.7592], ["In", "9b", 0.1617, 0.8383, 0.2141], ["S", "3a", 0, 0, 0.1391], ["S", "3a", 0, 0, 0.623], ["S", "9b", 0.1537, 0.8463, 0.4651], ["S", "9b", 0.1844, 0.8156, 0.9586]], "relaxed_in": "r²SCAN", "starting_structure": "a calculated one from the Alexandria database"}, "ground_state": {"method": "r²SCAN", "program": "dft", "energy_above_hull_meV_per_atom": 55, "magnetic_order": "none"}, "notes_on_the_results": {"notes": ["ε∞ is 6.03 and ε₀ is 12.9, and 1/ε∞ − 1/ε₀, as a mean over directions, is 0.0888. The longitudinal polar modes that screen most lie between 29 and 47 meV.", "Electrons, at Γ: the conductivity mass is 0.15, and α uses ⟨√m⟩² = 0.15. Summed over the polar modes, α is 0.67, and with a mean phonon of 36 meV the length √(ħ/2mω) is 26.6 Å. The polaron is bound by 24.6 meV, and its mass is 0.17.", "Holes, at Γ: the conductivity mass is 1.3, and α uses ⟨√m⟩² = 1.1. Summed over the polar modes, α is 1.85, and with a mean phonon of 36 meV the length √(ħ/2mω) is 9.6 Å. The polaron is bound by 69.1 meV, and its mass is 1.9. Another valley at a point near k = (0.5, 0, 0.5), 0.09 eV further from the gap, is left out.", "Each band within 0.12 eV of an edge is calculated out to 0.4 Å⁻¹ from it, and interpolated smoothly between the calculated directions. The conductivity mass is from the carriers' mean squared speed in those bands, by Boltzmann's weights. Their kT is set to two fifths of the phonons' energy, so that a parabolic band's current would be carried at that energy.", "For the coupling and the range of masses, a band is taken as a parabola in each direction, which understates α and the polaron's mass where it flattens further out. Where it doesn't reach the phonons' energy, the parabola is fitted where it comes nearest to that, and is rough. In the coupling, a split-off band counts by its Boltzmann factor at 300 K, or is left out if it's over 0.04 eV away and flat in some direction. A polaron's mass is the conductivity mass times the factor that Feynman's whole solution gives for the ellipsoid that best fits its band.", "With so narrow a calculated gap, ε∞ and a light band's mass can be far off, and the polarons' values with them.", "The remaining notes are on the crystal's structure and ground state.", "At its size, the gap in r²SCAN is typically 20 to 40% too narrow, by our tests, and can be under half the real one."]}, "run_times": {"this_property": ["r²SCAN DFPT Γ-point phonons, permittivity and Born charges with their ground state (14 atoms, 4×4×4 k-mesh, further k-points of its own for the field's response): 2.2 min on 16 vCPUs (Intel Xeon).", "r²SCAN single point with band energies (14 atoms, 3×3×3 k-mesh, bands at 56 k-points): 6 s on 16 vCPUs (AMD EPYC).", "r²SCAN single point with band energies, 3 runs (14 atoms, 3×3×3 k-mesh): from 18 s (bands at 24 k-points) to 25 s (bands at 31 k-points) on 4 vCPUs (Intel Xeon), summing to 65 s.", "r²SCAN single point with band energies, 4 runs (14 atoms, 3×3×3 k-mesh): from 12 s to 18 s (both of those: bands at 15 k-points) on 4 vCPUs (Intel Xeon), summing to 64 s.", "Together these used 46 vCPU-minutes."]}}